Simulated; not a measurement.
{"formula": "Sc5CoPd4", "space_group": "P4/mmm", "property": "magnetocrystalline anisotropy and orbital moments", "method": {"name": "r²SCAN with spin–orbit coupling, in the projected form, by second variation, summed by tetrahedra", "program": "dft", "known_error": "On 20 ferromagnetic metals in our tests, given their measured structures and orders, it had the measured easy direction for 16 and the anisotropy constant within a factor of two for 10, but another order can reverse its sign. r²SCAN has no unique form for spins that can tilt. On 60 random magnets with small cells, in the DFT code but with smearing, older PAW data and coarser k-meshes, the spin–orbit part in its multicollinear form, which we trust less, differed from the projected form's by a median of 21%, and had the other sign for 6. In the projected form, second variation came within 10% of self-consistent runs for 56 of the 58 of those that had both."}, "notes": ["The anisotropy is for 0 K, and includes the dipolar energy. We haven't tested the orbital moments against measurements.", "An element's sites are numbered as they come in the structure.", "The remaining notes are on the crystal's structure and ground state.", "r²SCAN puts the magnetic metals Cr, Fe and Co too low in energy beside many of their compounds, so one that has been made can seem unstable, most of all where that element is among its competing phases.", "r²SCAN can give a metal moments that are too large, or that the real one lacks, and can choose the wrong order."], "caution": "Some of these results are doubtful; see the notes after them.", "values": {"anisotropy_constant_MJ_per_m3": -0.02, "anisotropy_energy_meV_per_magnetic_atom": -0.022, "easy_plane_at_right_angles_to": "c", "direction_is_clear_of_the_k_point_error": false, "orbital_moments_μB": {"spins along c": {"Sc3": -0.005, "Co": 0.048, "Pd1": 0.0, "Pd2": 0.001}, "spins along a": {"Sc3": -0.004, "Co": 0.051, "Pd1": 0.002, "Pd2": 0.004}}}, "structure": {"cell": {"a": 3.25, "c": 16.498}, "sites": [["Sc", "1a", 0, 0, 0], ["Sc", "2g", 0, 0, 0.2036], ["Sc", "2g", 0, 0, 0.4077], ["Co", "1d", 0.5, 0.5, 0.5], ["Pd", "2h", 0.5, 0.5, 0.1027], ["Pd", "2h", 0.5, 0.5, 0.3038]], "relaxed_in": "r²SCAN", "starting_structure": "a calculated one from the Alexandria database"}, "ground_state": {"method": "r²SCAN", "program": "dft", "energy_above_hull_meV_per_atom": 7, "magnetic_order": "ferromagnetic", "kind_of_order_is_decided_in_this_method": false}, "notes_on_the_results": {"notes": ["Spin–orbit coupling is added to the collinear state by second variation. In r²SCAN the spin moments within atomic spheres are Sc3 −0.19, Co 1.43 μB.", "The spins come out lying in the plane at right angles to c. Along c they cost 0.0218 meV per magnetic atom more, so K = −0.0200 MJ/m³, to within about 0.0223 from the k-points and how they are summed. K is too near its error, so which direction is easier isn't settled.", "In meV per magnetic atom, the energy along a less that along c is made of −0.0059 from spin–orbit coupling in second variation with smearing, −0.0080 from removing the smearing and −0.0079 from the dipolar fields between the atoms (without a sample's shape). Half the change in each element's spin–orbit energy is Sc −0.0006, Co −0.0341, Pd +0.0269. That splits what two elements cause together equally between them, and would add up to the first part if second order were exact. The shares leave out what removing the smearing adds, so they are at best a rough guide to which element causes the anisotropy.", "Orbital moments are means over a site's atoms, projected on orthogonalised (Löwdin) atomic orbitals, in second variation, and positive where parallel to the atom's spin.", "The elements' parts nearly cancel, so second variation may be far off a self-consistent result.", "The dipolar part is summed over the spin density of the run without spin–orbit coupling. It leaves out each atom's field on itself, taking an atom to be all the points that lie nearest to it. With touching spheres as the atoms, it would be −0.0075 meV per magnetic atom, in place of −0.0079.", "In its projected form, r²SCAN sees the spin density only along the direction that is being tested, so a tilt of the spins away from that direction has no exchange field.", "The finest k-mesh has 2,304 points. The directions' energies are summed on it by tetrahedra, which have no smearing but converge more slowly with the k-mesh. The density, the spin and orbital moments and the elements' shares have a Gaussian smearing of 0.1 eV. The PAW data and the cutoff, of 561 eV, are the defaults of the DFT code.", "The remaining notes are on the crystal's structure and ground state.", "The magnetic order is undecided, since the lowest states are too close to rank with confidence."]}, "run_times": {"this_property": ["r²SCAN single point (10 atoms, 288 k-points, spin-polarised): 33 s on 4 vCPUs (Intel Xeon).", "NumPy and SciPy, dipolar sum over the spin density: 6 s on 4 vCPUs (Intel Xeon).", "r²SCAN single point with force-theorem magnetic anisotropy, continued from the converged state (10 atoms, 288 k-points, 2,304-point k-mesh for the non-self-consistent bands, spin-polarised): 3.6 min on 4 vCPUs (Intel Xeon).", "Together these used 17 vCPU-minutes."]}}